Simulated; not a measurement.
{"formula": "TiF2", "space_group": "Pc", "property": "magnetic ground state among collinear orders", "method": {"name": "r²SCAN+U+rVV10 (U = 1.4 eV on Ti)", "program": "dft", "known_error": "On oxides and halides with a U in our tests, it told rightly whether a magnet has a net moment or is an antiferromagnet in 158 of 184, missed measured ordered moments by 0.3 μB on average, and gave an order to 10 of 11 that really have none. Its competing phases and elements may have used any of our builds. Put on one zero, their energies agreed within 0.13 meV per atom in nine of ten, but about one magnetic run in fifty ended in another state."}, "notes": ["The moments are spins alone, and a site's is that within a sphere whose radius is about 0.4 of its atom's shortest bond.", "In our tests on five chlorides and bromides, the gap in r²SCAN with a U was up to 1.5 eV too narrow. We have tested no fluoride, whose gap may be several eV too narrow.", "A U can give moments to a compound with one d electron that really has none, as it does the metal SrVO₃, and VO₂, whose ions really pair.", "With a U, an order of the d orbitals can distort a crystal far more than it really does."], "caution": "Some of these results are doubtful; see the notes after them.", "values": {"magnetic_order": "antiferromagnetic", "kind_of_order_is_decided_in_this_method": true, "net_moment_μB_per_formula_unit": 0.0, "site_moments_μB": {"Ti": [1.02, -1.02]}, "list_of_orders": [{"order": "the ground state's order (spins opposed in 2/3 of the Ti–Ti pairs at 2.95 Å and 1/3 at 5.11 Å)", "energy_meV_per_magnetic_atom": -191}, {"order": "spins opposed in 2/3 of the Ti–Ti pairs at 2.95 Å and half at 5.11 Å", "energy_meV_per_magnetic_atom": -191}, {"order": "spins opposed in 2/3 of the Ti–Ti pairs at 2.95 Å and 2/3 at 5.11 Å", "energy_meV_per_magnetic_atom": -176}, {"order": "no moments", "energy_meV_per_magnetic_atom": 0}]}, "structure": {"cell": {"a": 5.113, "b": 2.926, "c": 5.139, "beta": 109.3}, "sites": [["Ti", "2a", 0, 0.2419, 0], ["F", "2a", 0.2583, 0.2567, 0.4123], ["F", "2a", 0.7415, 0.2567, 0.2424]], "relaxed_in": "r²SCAN+U+rVV10 (U = 1.4 eV on Ti)", "starting_structure": "a calculated one from the Open Quantum Materials Database"}, "ground_state": {"method": "r²SCAN+U+rVV10", "program": "dft", "energy_above_hull_meV_per_atom": 348}, "notes_on_the_results": {"notes": ["By their coarse meshes of k-points, the list's energies can be several meV off.", "The crystal's structure is within 0.1 Å of space group R3m.", "The crystal's relaxation began in space group R3m with 3 atoms in the primitive cell, and didn't keep that symmetry.", "The crystal lies 348 meV per atom above another structure of this formula, one from the Materials Project in space group Fm-3m.", "Spins are opposed in half of the Ti–Ti pairs at 2.93 Å and in all at 2.98 Å. The spins form (010) layers 1.5 Å apart, two up and two down.", "This is the lowest state found from 15 collinear starts. The list's distances and energies, per Ti, are from rougher runs with fewer k-points, on one structure close to the final one. With the two compared states relaxed and with the full k-points, this state lies 100 meV per Ti below the state without moments. The list leaves out further states.", "By our own fit to the orders' energies, the couplings compete. So a non-collinear order, which this search leaves out, may be lower on the undistorted crystal, although this order's distortion can make up for that.", "The electrons with a U may settle in several states, and this is the lowest that a search found in this cell. The orbitals with a U have less symmetry than the starting structure, and the atoms were free to follow."]}}